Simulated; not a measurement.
{"formula": "La2NiBi", "space_group": "Pnma", "property": "vacancy", "of": {"defect": "Bi vacancy", "charge": 0}, "method": {"name": "r²SCAN+rVV10 supercell, relaxed in a fixed cell", "program": "dft", "known_error": "In 25 pure metals the vacancy's energy was 0.3 eV from the measured one on average and up to 1.1 eV off; no alloy or metallic compound was checked, and of magnetic compounds only two oxides, whose O vacancies were 0.3 and 0.9 eV too high."}, "notes": ["It is in an antiferromagnetic supercell of 48 atoms that repeats every 9.6 Å.", "In the compound the chemical potential of Bi is at most its element's, and wherever it is lower, the vacancy costs less by as much.", "The values leave out spin–orbit coupling."], "caution": "The crystal's structure or ground state is in some doubt; see the notes after the results.", "structure": {"cell": {"a": 8.366, "b": 4.616, "c": 11.891}, "sites": [["La", "4c", 0.0392, 0.25, 0.1973], ["La", "4c", 0.2757, 0.25, 0.9494], ["Ni", "4c", 0.4445, 0.25, 0.5168], ["Bi", "4c", 0.1674, 0.25, 0.6565]], "relaxed_in": "r²SCAN+rVV10", "starting_structure": "a calculated one from the Open Quantum Materials Database"}, "values": {"formation_energy_with_its_atom_put_in_its_element_eV": 3.67, "the_same_with_no_atom_moved_eV": 3.72, "element_as": "rhombohedral Bi (space group R-3m)", "change_of_net_moment_muB": 0.2}, "ground_state": {"method": "r²SCAN+rVV10", "program": "dft", "energy_above_hull_meV_per_atom": 0, "magnetic_order": "antiferromagnetic"}, "notes_on_the_results": {"notes": ["Relaxing moves the nearest atoms: 1 Ni by 0.02 Å outwards; 6 La by 0.02 Å inwards on average.", "A learned potential (PET-OMat) gave DFT its first guess, and found no other low minimum by pushing the atoms around this vacancy.", "The remaining notes are on the crystal's structure and ground state.", "Only some starts reach its moments, and DFT often gives such a metal moments that the real one lacks, so this one's may not be real."]}, "run_times": {"this_property": ["The learned potential PET-OMat, relaxations of a supercell with a vacancy (47 atoms, 1 defect position): 33 s on 16 vCPUs (AMD EPYC).", "r²SCAN+rVV10 relaxation in a fixed cell, 2 runs (12 k-points, spin-polarised): 2.7 min (48 atoms, 4 steps) and 3.4 min (47 atoms, 5 steps) on 16 vCPUs (AMD EPYC).", "r²SCAN+rVV10 single point, 2 runs (spin-polarised): 3.6 min (47 atoms, 12 k-points) and 5.5 min (16 atoms, 360 k-points) on 16 vCPUs (AMD EPYC).", "r²SCAN+rVV10 single point (16 atoms, 36 k-points, spin-polarised): 77 s on 4 vCPUs (AMD EPYC).", "r²SCAN+rVV10 single point (47 atoms, 120 k-points, spin-polarised): 15 min on 32 vCPUs (AMD EPYC).", "Together these used 12 vCPU-hours.", "Its runs, timed or not, include those on the perfect crystal, but not any shared ones behind its element's energy."]}}